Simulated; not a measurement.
{"fragment": "NH3", "formula": "H3N", "covered_by": "PF3*, 3 in the cell, or 2.9 a nm²", "face": "Ir(111)", "about": "Part of a network of reactions for the thermal atomic layer deposition of Ir on itself. The slab was cut from the crystal at rev-vdW-DF2's lattice (a = 3.859 Å), and is 11.1 Å thick, with its lowest 67% of atoms held. In rev-vdW-DF2's tests of this slab with Cl, CO and an adatom, a finer k-mesh than the energies' moved an energy of adsorption by up to 0.02 eV (1.0%), a wider cell (where the site was the same) by 0.05 eV (2.3%), and more held layers by 0.06 eV (2.9%), where the percentages are of those energies' mean size.", "method": "Plane-wave PAW DFT in our DFT code. rev-vdW-DF2 made the structures and vibrations, from starts that learned potentials proposed, and r²SCAN+rVV10, optB88-vdW and RPBE are single points on those structures. optB88-vdW is close kin to rev-vdW-DF2, so their agreement shows little. RPBE has no dispersion, so it binds large fragments too weakly, to the slab and to each other. A star marks what is adsorbed. Energies are electronic, with no zero-point energy unless they say so. PET-MAD ran with D3 dispersion. The slab is Ir96, with its lowest 64 atoms held, in a cell of 1.03 nm² by 27.5 Å, with a dipole correction. Its k-mesh is 2×2 shifted for structures and 3×3 shifted for energies, which are extrapolated from a Gaussian smearing of 0.2 eV. Each energy had a search for lower electronic states. rev-vdW-DF2's also tested for a magnet, and the other methods have spin only where it found one. In a bond or a structure the slab's atoms are marked (s) and the layer's (l), and z is from the slab's highest atom under the layer alone. Atoms count as bonded within 1.22 times the sum of their covalent radii plus 0.1 Å, and hollows of different stacking aren't told apart. Wavenumbers are with the slab held still, so by the reduced mass the stretch of a bond to one of its atoms is too low, by up to about half where that atom is much the lighter. The layer is held still too, so the stretch of a heavy atom's bond to one of its light atoms can be several times too low. The layer's copies are spectators, and whatever the equation names is added to them. Every structure has that same count, which stay whole on the slab but are arranged anew, and its energy is taken against the layer alone, as its own search arranged it, which needn't be the lowest way. What is added can squeeze the spectators into the rest of a small cell, which can cost more than on a wide face at this coverage. Only a metal atom that is added, bare or in a complex, may bond to spectators, and not if one of its ligands is their like. Any other bond to one counts as another species, and so as another step. Whether such a layer would form, or last at a process's temperature, isn't tested here.", "the_layer_alone_in_rev-vdW-DF2": {"copies_by_their_bonds": {"P to 1 Ir": 3}}, "known_errors": ["Against 9 binding energies of H, O and small molecules on Ru, Rh and Ir, derived from measurements, the mean absolute error was 0.33 eV (29% of the mean size) in rev-vdW-DF2, 0.49 (43%) in r²SCAN+rVV10, 0.33 (29%) in optB88-vdW and 0.29 (25%) in RPBE. In rev-vdW-DF2, all of them were too strong. RPBE's error is mostly that of NH₃ and two alkanes, which it binds too weakly or not at all. In rev-vdW-DF2, 7 differences between them of over 0.2 eV (0.61 on average) were 25% off, and 100% had the right sign. So rev-vdW-DF2 missed our pass mark (0.2 eV and 25%, with differences under 50% off and 85% right in sign). Trends between faces are barely tested. No measured case had a halogen, a precursor or a large ligand, or was on Mo or a compound.", "That check is of clean faces. Among spectators only two values were checked, water's binding among O on Ru and CO's barrier to burning among O on Rh (with 0.44 of a layer, against the measured 0.5), and the mean absolute error was 0.18 eV (20% of the mean size) in rev-vdW-DF2, 0.33 (37%) in r²SCAN+rVV10, 0.18 (21%) in optB88-vdW and 0.27 (30%) in RPBE. These are too few for a pass.", "A lower arrangement may exist. A fragment that is no step's reactant has seldom had such a start.", "Of 161 random states and tops on covered faces, a search twice as long from another seed found one lower by over 0.1 eV for 29 (18%), by 1.12 eV at most, and only a higher one for 25. It found one for 1 of the 2 that had none.", "In 14 random cases with no spin in the narrower cells, VASP's r²SCAN+rVV10 gave the saddles' heights over their two ends within 0.008 eV of this program's on average (1.0% of their mean size), and 0.04 eV at worst."], "search": "The learned potential PET-MAD relaxed 72 starts, and then 32 changes to the lowest. Another learned potential relaxed the lowest again. DFT relaxed 3 of the proposed structures.", "reaction": "NH3(g) → NH3*", "its_energy_eV": {"covered": {"rev-vdW-DF2": -1.33, "r²SCAN+rVV10": -1.46, "optB88-vdW": -1.33, "RPBE": -0.75, "range": "0.71 eV, 58% of their mean size (0.13 eV without RPBE)", "signs": "agree"}, "clean": {"rev-vdW-DF2": -1.3, "r²SCAN+rVV10": -1.48, "optB88-vdW": -1.28, "RPBE": -0.74}}, "rise_from_the_clean_face_eV": {"rev-vdW-DF2": -0.03, "r²SCAN+rVV10": 0.01, "optB88-vdW": -0.06, "RPBE": -0.01, "range": "0.07 eV, of values near zero (0.07 eV without RPBE)", "signs": "too near zero to tell"}, "in_rev-vdW-DF2": {"bonded": "N to 1 Ir", "bonded_on_the_clean_face": "N to 1 Ir", "bonds_to_the_slab_Å": {"N1–Ir(s)": [2.15]}, "own_bonds_Å": {"N1–H2": 1.03, "N1–H3": 1.02, "N1–H4": 1.03}, "bader_charge_e": 0.24, "bader_charges_e": {"N1": -0.97, "H2": 0.41, "H3": 0.4, "H4": 0.4}, "work_function_eV": {"the_layer_alone": 5.55, "with_it": 4.95}, "wavenumbers_cm-1": "57 137 144 388 696 707 1205 1578 1581 3312 3422 3428", "to_the_nearest_spectators_Å": ["H2–F(l) 2.45", "H3–F(l) 2.64", "H4–F(l) 3.15"], "structure_Å": "N1 0.00 0.00 2.02; H2 0.64 -0.72 2.38; H3 -0.94 -0.18 2.38; H4 0.31 0.92 2.36; Ir(s) -0.02 -0.01 -0.13; F(l) 2.74 -1.88 2.90; F(l) -2.99 1.41 2.90; F(l) 2.02 3.50 2.92"}, "run_times": ["a search for a fragment's layers with the learned potential PET-MAD (128 atoms): 2,328 s on 16 vCPUs (AMD EPYC).", "anneals by molecular dynamics, and relaxations with a learned potential, and not DFT (108 atoms): 124 s on one shared H100.", "relaxations with a learned potential, and not DFT, 2 runs (108 to 112 atoms): 2 to 3 s each on one shared H100.", "rev-vdW-DF2 relaxation of a slab in our DFT code, 8 runs (108 to 112 atoms): 72 to 168 s each on 16 vCPUs (AMD EPYC, Intel Xeon).", "rev-vdW-DF2 single point on a slab in our DFT code, with a search for lower electronic states, 3 runs (108 to 112 atoms): 36 to 560 s each on 16 vCPUs (AMD EPYC).", "a search for a fragment's poses with the learned potential PET-MAD (100 atoms): 77 s on 16 vCPUs (AMD EPYC).", "a search for a fragment's poses among spectators with the learned potential PET-MAD (112 atoms): 255 s on 16 vCPUs (AMD EPYC).", "r²SCAN+rVV10 single point on a slab in our DFT code, with a search for lower electronic states, 2 runs (108 to 112 atoms): 253 to 395 s each on 16 vCPUs (AMD EPYC).", "optB88-vdW single point on a slab in our DFT code, with a search for lower electronic states, 2 runs (108 to 112 atoms): 64 to 154 s each on 16 vCPUs (AMD EPYC, Intel Xeon).", "RPBE single point on a slab in our DFT code, with a search for lower electronic states, 2 runs (108 to 112 atoms): 68 to 71 s each on 16 vCPUs (AMD EPYC).", "rev-vdW-DF2 force constants of an adsorbate by finite differences in our DFT code (112 atoms): 614 s on 16 vCPUs (AMD EPYC)."]}